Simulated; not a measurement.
{"formula": "K3CdB5O10", "space_group": "P2_1/c", "property": "the gap in a hybrid made for molecules, with unscreened exchange at long range", "method": {"name": "a long-range corrected hybrid, starting from the crystal as relaxed in r²SCAN", "program": "dft", "settings": {"hybrid": "LC-wPBE"}, "run_in": "LC-ωPBE", "as_run": ["The DFT code calculated the crystal as relaxed in r²SCAN, with no atom moved, in LC-ωPBE, which has no exact exchange at short range and 100% at long range, on PBE."], "in_general": "CAM-B3LYP (Yanai et al., 2004) and LC-ωPBE (Vydrov and Scuseria, 2006) lack a crystal's screening. Spin–orbit coupling and zero-point motion are left out. Allowing for those, in our tests CAM-B3LYP's gaps were 1 to 3 eV too wide in semiconductors and main-group oxides, and LC-ωPBE's 4 to 5, reaching 5 and 7 with partly filled d shells. CAM-B3LYP was within about 1 eV in alkali halides and alkaline-earth fluorides. The DFT code gives the levels and the moments. Our own scripts find the band edges, taking levels between the k-mesh's points from a like hybrid of shorter range."}, "notes": ["The DFT code calculated the crystal as relaxed in r²SCAN, with no atom moved, in LC-ωPBE, which has no exact exchange at short range and 100% at long range, on PBE."], "structure": {"cell": {"a": 7.563, "b": 18.825, "c": 8.364, "beta": 120.75}, "sites": [["K", "4e", 0.1064, 0.0778, 0.132], ["K", "4e", 0.1334, 0.0636, 0.6959], ["K", "4e", 0.3076, 0.7471, 0.0735], ["Cd", "4e", 0.4113, 0.5891, 0.3638], ["B", "4e", 0.0251, 0.1858, 0.3461], ["B", "4e", 0.2748, 0.2178, -0.0123], ["B", "4e", 0.3558, 0.5718, 0.9839], ["B", "4e", 0.3765, 0.565, 0.7007], ["B", "4e", 0.4003, 0.1544, 0.5513], ["O", "4e", 0.07, 0.2415, 0.8836], ["O", "4e", 0.1619, 0.6667, 0.2866], ["O", "4e", 0.1802, 0.1372, 0.4466], ["O", "4e", 0.2748, 0.5462, 0.0815], ["O", "4e", 0.2811, 0.5457, 0.8017], ["O", "4e", 0.3275, 0.5279, 0.5452], ["O", "4e", 0.3057, 0.1477, 0.0033], ["O", "4e", 0.4298, 0.2319, 0.5656], ["O", "4e", 0.5024, 0.6246, 0.0487], ["O", "4e", 0.5067, 0.6226, 0.7608]], "relaxed_in": "r²SCAN", "starting_structure": "a measured one from the Crystallography Open Database"}, "values": {"band_gap_by_LC-ωPBE_in_eV": 11.35}, "notes_on_the_results": {"notes": ["Band gap (LC-ωPBE): 11.35 eV, indirect, from a point near k = (0.33, 0, −0.4) to Γ. The least direct gap is 11.41 eV, at Γ. r²SCAN's own gap is 4.50 eV, and its least direct gap is 4.56 eV. Here k is in the reciprocal axes of the conventional cell."]}, "run_times": {"this_calculation": ["LC-ωPBE single point (76 atoms, 6 k-points): 5.4 min on 32 vCPUs (AMD EPYC).", "The DFT code, double-range-separated hybrid single point with band energies (76 atoms, 6 k-points, bands at 7 k-points): 6.5 min on 32 vCPUs (AMD EPYC).", "Together these used 6.3 vCPU-hours."]}}